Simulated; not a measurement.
{"formula": "Y5AsS4", "space_group": "Immm", "property": "band gap", "method": {"name": "HSE06, without phonons or spin–orbit coupling", "program": "dft", "known_error": "In our tests HSE06 closed several narrow gaps, of up to 0.3 eV, and an optical one of 0.75 eV. A zero can also be false where the real crystal has a lower symmetry."}, "notes": ["The calculation keeps the crystal's symmetry, so it could miss a gap that needs orbitals or charges to order, or atoms to pair."], "values": {"band_gap_eV": 0.0}, "structure": {"cell": {"a": 3.97, "b": 5.586, "c": 19.679}, "sites": [["Y", "2a", 0, 0, 0], ["Y", "4i", 0, 0, 0.2004], ["Y", "4i", 0, 0, 0.3975], ["As", "2d", 0.5, 0, 0.5], ["S", "4j", 0.5, 0, 0.101], ["S", "4j", 0.5, 0, 0.2985]], "relaxed_in": "r²SCAN", "starting_structure": "a calculated one from the Alexandria database"}, "ground_state": {"method": "r²SCAN", "program": "dft", "energy_above_hull_meV_per_atom": 3, "band_gap_eV": 0.0, "magnetic_order": "none"}, "run_times": {"this_property": ["HSE06 single point with band energies (10 atoms, 100 k-points, bands at 5 k-points): 2.3 min on 16 vCPUs (AMD EPYC)."]}}